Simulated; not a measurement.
{"formula": "ZnInAlO4", "space_group": "Cmcm", "property": "quasiparticle band gap", "method": {"name": "G₀W₀ from r²SCAN, without phonons or spin–orbit coupling, but for the values that name the coupling", "program": "dft", "known_error": "In our tests on 25 oxides such as SnO₂, CaO and LaAlO₃, G₀W₀ from r²SCAN missed 12 measured band gaps by 0.4 eV on average, either way, and lay 0.3 above 13 edges of absorption."}, "notes": ["G₀W₀ from r²SCAN falls short by 0.4 eV in AgI, 0.5 in ZnO and, at worst, 1.35 in CdF₂.", "For the gap with spin–orbit coupling, each band edge is moved as the coupling moves it in r²SCAN.", "Excitons absorb light below this gap: by some tens of meV in a covalent semiconductor, by up to several tenths of an eV in an oxide, and by 1 to 4 eV where molecular ions or separate groups, such as NO₂⁻ or VO₄³⁻, hold them.", "The DFT code gives the quasiparticle levels, and our own scripts extrapolate them in plane waves and k-points and interpolate them onto a denser mesh of k-points.", "Coordinates of k are in the reciprocal axes of the conventional cell."], "structure": {"cell": {"a": 5.771, "b": 8.797, "c": 6.348}, "sites": [["Zn", "4c", 0, 0.3353, 0.25], ["In", "4a", 0, 0, 0], ["Al", "4c", 0, 0.6494, 0.25], ["O", "8f", 0, 0.2409, 0.5213], ["O", "8g", 0.2355, 0.5143, 0.25]], "relaxed_in": "r²SCAN", "starting_structure": "a calculated one from the Alexandria database"}, "values": {"band_gap_eV": 4.04, "gap_type": "indirect", "valence_top_at": "zone-boundary point k = (0, 1, 0)", "conduction_bottom_at": "Γ", "least_direct_gap_eV": 4.22, "least_direct_gap_at": "Γ", "numerical_error_eV": 0.08, "quasiparticle_weight_at_valence_top": 0.77, "quasiparticle_weight_at_conduction_bottom": 0.84, "gap_between_the_same_states_in_r²SCAN_eV": 2.22, "gap_between_the_same_states_with_bare_exchange_eV": 11.9, "band_gap_with_spin_orbit_eV": 4.04, "least_direct_gap_with_spin_orbit_eV": 4.22}, "ground_state": {"method": "r²SCAN", "program": "dft", "energy_above_hull_meV_per_atom": 92, "band_gap_eV": 2.22, "magnetic_order": "none"}, "notes_on_the_results": {"notes": ["On 64 k-points, with the screening and the empty bands cut off at 100 eV, G₀W₀'s gap is an unconverged 3.56 eV. Extrapolating the mesh, from 32 and 64 points, changes that by 0.00 eV. Extrapolating the basis, by runs with harder PAW files and cutoffs of up to 260 eV on a coarser mesh, and by a remainder that is fitted to higher cutoffs in small cells, changes it by +0.47 eV. The numerical error is about ±0.08 eV, mostly from the basis.", "Spin–orbit coupling changes r²SCAN's gap by under 0.02 eV."]}, "run_times": {"this_property": ["G₀W₀@r²SCAN quasiparticle energies with their ground state, 4 runs (14 atoms): from 6 s (4 k-points, 418 bands, 100 eV screening cutoff) to 17 s (32 k-points, 418 bands, 100 eV screening cutoff) on 4 vCPUs (AMD EPYC), summing to 50 s.", "G₀W₀@r²SCAN quasiparticle energies with their ground state, 2 runs (14 atoms): 12 s (64 k-points, 418 bands, 100 eV screening cutoff) and 14 s (4 k-points, 1,610 bands, 260 eV screening cutoff) on 16 vCPUs (AMD EPYC).", "r²SCAN single point with band energies (14 atoms, 60 k-points, bands at 15 k-points): 15 s on 4 vCPUs (Intel Xeon Platinum 8259CL).", "r²SCAN+SOC single point with band energies (14 atoms, 60 k-points, with a search for the band edges over many further k-points): 11 s on 16 vCPUs (Intel Xeon).", "Together these used 14 vCPU-minutes."]}}